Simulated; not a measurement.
{"formula": "GaAlO3", "space_group": "R32", "property": "phonon spectrum", "method": {"name": "harmonic phonons by finite displacements in r²SCAN", "program": "The DFT code for the forces and phonopy 4.13 for the interpolation, with our own scripts for the force constants and sums", "known_error": "In our tests of r²SCAN on insulators without moments, the highest optical frequency at Γ, without any longitudinal shift, was typically 1.3% from the measured one (91 crystals) and the entropy at 298 K 1.2% (62), with nine in ten within about 6 and 4%, but one soft polar mode was 30% too low."}, "notes": ["The force constants are from frozen waves at 8 distinct wavevectors, on a superlattice that is at least 14 Å across.", "The LO–TO splitting is from Born charges and ε∞ found by perturbation theory with r²SCAN.", "The optical frequencies at Γ are without the shift of the longitudinal modes.", "The sums over the modes are given whether or not the crystal survives to each temperature, and leave out anharmonicity and thermal expansion.", "An instability between the calculated wavevectors could be missed, as could a weak one to a uniform strain.", "The Debye temperature is that of a Debye spectrum with the same mean frequency, and can lie far from the usual one, which rests on the sound waves.", "The dispersion's lines are in the reciprocal axes of the conventional cell, and run from Γ up to the wave that doubles the primitive cell. A point with * is interpolated, which is least sure for the lowest branches, and can make a real mode imaginary. At ζ = 0 the longitudinal modes have their shift for that direction.", "Wavevectors q are in the reciprocal axes of the conventional cell.", "The remaining notes are on the crystal's structure and ground state.", "The gap in r²SCAN is typically 20 to 30% too narrow, by our tests."], "values": {"has_imaginary_modes": false, "highest_frequency_cm-1": 812, "optical_frequencies_at_gamma_cm-1": [198, 243, 243, 264, 324, 324, 351, 351, 365, 390, 390, 426, 426, 481, 481, 508, 513, 534, 534, 560, 583, 601, 601, 674, 717, 717, 727], "highest_longitudinal_frequency_at_gamma_cm-1": 812, "frequencies_at_zone_boundary_cm-1": {"q = (1/2, 0, 1/2)": [136, 159, 182, 190, 208, 252, 281, 323, 334, 346, 360, 367, 406, 414, 442, 444, 463, 484, 493, 507, 525, 540, 585, 587, 610, 641, 719, 730, 742, 778], "q = (0, 1/2, 1)": [143, 172, 194, 218, 224, 245, 263, 307, 332, 339, 359, 372, 390, 406, 430, 454, 457, 478, 506, 519, 532, 581, 585, 616, 628, 653, 695, 722, 724, 757], "q = (0, 0, 3/2)": [143, 143, 190, 190, 190, 232, 324, 324, 329, 369, 379, 379, 402, 402, 463, 463, 487, 487, 497, 498, 498, 509, 601, 654, 654, 667, 674, 674, 749, 775]}, "dispersion_cm-1": {"(ζ, 0, 0)": {"ζ = 0": [0, 0, 0, 198, 243, 243, 264, 324, 346, 351, 352, 365, 390, 400, 426, 447, 481, 484, 508, 513, 534, 560, 583, 595, 601, 674, 717, 717, 727, 812], "ζ = 3/4": [124, 144, 186, 205, 231, 252, 272, 311, 330, 349, 356, 398, 410, 421, 427, 452, 457, 478, 485, 517, 546, 570, 572, 619, 623, 645, 698, 709, 746, 769], "ζ = 3/2": [143, 172, 194, 218, 224, 245, 263, 307, 332, 339, 359, 372, 390, 406, 430, 454, 457, 478, 506, 519, 532, 581, 585, 616, 628, 653, 695, 722, 724, 757]}, "(ζ, ζ, 0)": {"ζ = 0": [0, 0, 0, 198, 243, 243, 264, 324, 346, 351, 352, 365, 390, 400, 426, 447, 481, 484, 508, 513, 534, 560, 583, 595, 601, 674, 717, 717, 727, 812], "ζ = 1/3*": [139, 175, 179, 188, 239, 250, 265, 292, 340, 344, 355, 379, 403, 410, 439, 449, 469, 479, 496, 503, 523, 560, 574, 611, 614, 652, 708, 726, 745, 758], "ζ = 1/2": [143, 172, 194, 218, 224, 245, 263, 307, 332, 339, 359, 372, 390, 406, 430, 454, 457, 478, 506, 519, 532, 581, 585, 616, 628, 653, 695, 722, 724, 757]}, "(0, 0, ζ)": {"ζ = 0": [0, 0, 0, 220, 243, 243, 264, 324, 324, 351, 351, 390, 390, 426, 426, 481, 481, 489, 508, 513, 534, 534, 583, 601, 601, 674, 717, 717, 726, 783], "ζ = 3/4*": [83, 86, 151, 213, 240, 241, 253, 307, 339, 349, 359, 400, 404, 443, 451, 454, 472, 487, 491, 517, 526, 527, 592, 609, 625, 668, 702, 704, 737, 780], "ζ = 3/2": [143, 143, 190, 190, 190, 232, 324, 324, 329, 369, 379, 379, 402, 402, 463, 463, 487, 487, 497, 498, 498, 509, 601, 654, 654, 667, 674, 674, 749, 775]}}, "density_of_states": {"bin_width_cm-1": 50, "percent_of_modes": [0, 1, 4, 6, 7, 5, 9, 9, 9, 11, 8, 6, 7, 4, 9, 3, 0]}, "mean_frequency_cm-1": 442, "mean_frequency_by_element_cm-1": {"Ga": 245, "Al": 419, "O": 515}, "debye_temperature_of_the_mean_frequency_K": 848, "widest_gap_cm-1": 0, "zero_point_energy_meV_per_atom": 82.2, "vibrational_free_energy_meV_per_atom": {"50 K": 82, "100 K": 82, "200 K": 77, "298 K": 66, "600 K": 1, "1000 K": -139}, "vibrational_entropy_J_per_K_mol_atoms": {"50 K": 0.3, "100 K": 1.9, "200 K": 7.4, "298 K": 13.3, "600 K": 27.4, "1000 K": 39.3}, "isochoric_heat_capacity_J_per_K_mol_atoms": {"50 K": 0.9, "100 K": 4.4, "200 K": 12.2, "298 K": 17.1, "600 K": 22.5, "1000 K": 24.0}, "isochoric_specific_heat_at_298_K_J_per_g_K": 0.591, "mean_on_site_force_constant_N_per_m": {"Ga": 308, "Al": 313, "O": 273}, "rms_displacement_along_one_axis_at_298_K_Å": {"Ga": 0.057, "Al": 0.057, "O": 0.061}, "rms_displacement_along_one_axis_at_0_K_Å": {"Ga": 0.035, "Al": 0.042, "O": 0.048}, "rms_displacement_by_axis_at_298_K_Å": {"Ga": {"c": 0.06, "perpendicular to c": 0.055}, "Al": {"c": 0.058, "perpendicular to c": 0.056}, "O": {"c": 0.064, "perpendicular to c": 0.059}}}, "structure": {"cell": {"a": 4.876, "c": 13.212}, "sites": [["Ga", "6c", 0, 0, 0.1043], ["Al", "6c", 0, 0, 0.3971], ["O", "9d", 0.3165, 0, 0], ["O", "9e", 0.7055, 0, 0.5]], "relaxed_in": "r²SCAN", "starting_structure": "an ordered model of a disordered alloy, made by putting other elements into a structure from the Materials Project or the Crystallography Open Database and relaxing it with the learned potential PET-OMat"}, "ground_state": {"method": "r²SCAN", "program": "dft", "energy_above_hull_meV_per_atom": 20, "magnetic_order": "none"}, "notes_on_the_results": {"notes": ["The zone's boundary is listed only where a wave doubles the cell. The softest mode there has 93% of its kinetic energy on Ga, and moves the atoms mostly along c. Ga moves furthest.", "The spectrum has no gap wider than 6 cm⁻¹."]}, "run_times": {"this_property": ["r²SCAN single point, 49 runs: from 8 s (10 atoms, 128 k-points) to 27 s (20 atoms, 64 k-points) on 4 vCPUs (AMD EPYC), summing to 14 min.", "r²SCAN single point, 61 runs (40 atoms, 32 k-points): 13 to 23 s each on 16 vCPUs (AMD EPYC), summing to 18 min.", "r²SCAN DFPT permittivity and Born charges with their ground state (10 atoms, 100 k-points, further k-points of its own for the field's response): 13 s on 4 vCPUs (AMD EPYC).", "phonopy, phonon spectrum and thermal properties from given force constants (10 atoms): 6 s on 4 vCPUs (Intel Xeon).", "phonopy, phonon density of states from given force constants (10 atoms): 3 s on 4 vCPUs (Intel Xeon).", "phonopy, phonon dispersion from given force constants (10 atoms): 2 s on 4 vCPUs (Intel Xeon).", "Together these used 5.8 vCPU-hours."]}}